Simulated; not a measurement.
{"formula": "CsH", "space_group": "Fm-3m", "property": "the elastic constants, and the bulk, shear and Young's moduli", "method": {"name": "small strains, starting from the crystal as relaxed in BLYP", "program": "our DFT code", "run_in": "BLYP", "as_run": ["Our DFT code strained the relaxed crystal, in BLYP."], "in_general": "The cell is strained slightly along each independent direction, its atoms are relaxed, and the elastic constants are read from the stresses, in the ground state's own method and magnetic order. The moduli are Hill's means for a dense polycrystal at 0 K. They say how a perfect crystal gives at first, and nothing of when it yields or breaks. Our DFT code, VASP or ABINIT gives the forces and stresses, and our own scripts fit the constants to them. Outside our DFT code they also relax the atoms, and they correct VASP's stress for its cutoff."}, "notes": ["Our DFT code strained the relaxed crystal, in BLYP."], "values": {"bulk_modulus_in_GPa": 8, "shear_modulus_in_GPa": 6, "Young's_modulus_in_GPa": 15}, "structure": {"cell": {"a": 6.596}, "sites": [["Cs", "4a", 0, 0, 0], ["H", "4b", 0.5, 0.5, 0.5]], "relaxed_in": "BLYP", "starting_structure": "a measured one from the Crystallography Open Database"}, "notes_on_the_results": {"notes": ["Elastic constants in GPa (atoms relaxed under strains of about 1%): C₁₁ = 17.0, C₁₂ = 3.8, C₄₄ = 6.1.", "A polycrystal, by Hill's mean: bulk modulus 8.2 GPa, shear modulus 6.3 GPa, Young's modulus 15.1 GPa, Poisson's ratio 0.19."]}, "run_times": {"this_calculation": ["Our DFT code, BLYP relaxation in a fixed cell for the elastic constants, 2 runs (2 atoms, 7×7×7 k-mesh, 1 step): 1 s each on 4 vCPUs (AMD EPYC)."]}}